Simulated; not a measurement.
{"material": "amorphous As₃₁Ge₇Se₆₂", "family": "selector and phase-change alloys", "design": {"base": "Se", "second": "Ge", "second_percent": 7, "third": "As", "third_percent": 31, "fourth": null, "fourth_percent": 0}, "nominal_atomic_percent": {"As": 31.0, "Ge": 7.0, "Se": 62.0}, "method": "One cell of this glass, which learned potentials quenched from the melt and DFT then relaxed. One cell's values scatter about the glass's. The melts were cooled under a load, which was chosen to bring six trial glasses near their measured densities. So fast a quench leaves more disorder than a real glass has, and the composition may really crystallise or unmix. VASP then calculated the cells in r²SCAN+rVV10 at one k-point, without spin. A cell counts as relaxed if no force is over 0.15 eV/Å. A learned potential proposes how the ions follow a strain or a field, and directions in which it slides are pinned. That can leave one cell's modulus a fifth too high. The moduli are Voigt's averages, an upper bound. Neighbours are counted within 0.4 Å of the sum of their covalent radii but not across four-membered rings, and their means are over the atoms. The mean bond length averages each kind of bond's median. The formation energy is from the elements' crystals and molecules, whose runs had their own cutoff and k-meshes, with no correction. The electrons' responses are plain r²SCAN's. The spectrum is of independent electrons on a finer mesh, with the empty bands raised by HSE06's shift. Tauc's line is fitted where α is 100,000 to 400,000 per cm. The index is at 1550 nm, from that spectrum alone. The index leaves out the defects' absorption, below the Tauc gap or under 0.25 eV in r²SCAN. A nearly gapless cell's index can be a fifth from the others'.", "check_against_measurements": {"summary": "Against measurements on chalcogenide films and glasses, this method's mean error, and its root-mean-square error in a change, were: density 3% low and 4% (32 cases, and 1 with no value); Young's modulus 14% low and 20% (32 cases); index 7% high and 11% (18 cases); dielectric constant κ 4% high and 24% (8 cases, and 2 with no value); Tauc gap 22% low and 29% (27 cases). Over amorphous materials of all sorts, they were 1% high and 2% for 50 bond lengths, and 1% high and 13% for 53 coordination numbers. Between like materials the Tauc gap did no better than predicting no change. There were too few cases to judge dielectric constant κ. No formation energy or thermal conductivity was compared.", "properties": {"density": {"bar": "met", "least_change_taken_as_resolved": "10%"}, "Young's modulus": {"bar": "missed, with an error in a change of 20%, against a bar of 13% and 44% for predicting no change", "least_change_taken_as_resolved": "22%"}, "refractive index": {"bar": "missed, with an error in a change of 11%, against a bar of 3.5% and 22% for predicting no change", "least_change_taken_as_resolved": "13%"}, "mean bond length": {"bar": "missed, with an error in a change of 2.7% among films, against a bar of 2% and 22% for predicting no change", "least_change_taken_as_resolved": "4%"}, "mean coordination number": {"bar": "missed, with an error in a change of 13% (15% among films), against a bar of 10% and 69% for predicting no change", "least_change_taken_as_resolved": "17%"}}, "failed": {"Tauc gap, between like materials": "an error in a change of 29%, against a bar of 9% and 24% for predicting no change"}}, "atoms_in_the_cell": {"As": 30, "Ge": 7, "Se": 60}, "density_g_per_cm3": 4.332, "youngs_modulus_gpa": 13.404, "mean_coordination": 2.454, "mean_bond_length_angstrom": 2.419, "formation_energy_ev_per_atom": -0.069, "bulk_modulus_gpa": 12.843, "shear_modulus_gpa": 5.054, "failures": [], "structure_from_the_learned_potential": {"cubic_cell_side_angstrom": 14.235, "positions_angstrom": {"As": [[12.906, 13.987, 12.016], [6.711, 2.659, 3.985], [10.159, 2.564, 1.252], [5.072, 0.623, 9.096], [7.062, 3.182, 7.263], [5.72, 8.573, 12.433], [5.12, 12.215, 4.716], [11.252, 6.491, 13.624], [8.034, 10.065, 7.337], [10.984, 6.095, 1.885], [4.461, 6.48, 8.129], [11.755, 11.792, 7.174], [2.96, 6.744, 4.432], [11.105, 9.275, 3.432], [5.717, 6.533, 1.713], [8.295, 4.483, 12.934], [4.53, 13.885, 1.583], [10.848, 10.472, 11.094], [4.65, 2.944, 0.92], [3.844, 11.538, 10.09], [1.533, 1.508, 1.846], [0.649, 7.586, 0.059], [12.829, 1.933, 3.671], [1.985, 9.016, 11.577], [0.043, 2.353, 10.14], [12.841, 4.349, 4.437], [8.819, 12.827, 5.395], [3.085, 9.257, 7.191], [10.616, 7.294, 9.054], [3.239, 11.824, 2.054]], "Ge": [[13.881, 7.548, 3.643], [12.357, 4.31, 7.701], [10.578, 12.275, 13.947], [3.308, 3.792, 9.696], [0.281, 13.026, 9.039], [6.989, 5.416, 10.202], [7.943, 13.812, 0.067]], "Se": [[7.894, 1.875, 0.689], [14.221, 3.76, 6.346], [13.029, 8.985, 1.931], [0.508, 10.737, 8.389], [11.985, 7.701, 5.048], [3.514, 7.389, 2.187], [8.604, 9.752, 10.303], [2.048, 7.396, 8.217], [1.131, 4.514, 10.331], [4.59, 5.546, 10.772], [7.821, 3.304, 10.806], [4.892, 9.784, 8.833], [13.549, 5.886, 13.244], [4.741, 7.858, 5.843], [5.8, 12.929, 10.331], [7.074, 4.627, 5.371], [3.565, 1.634, 10.665], [1.551, 8.696, 4.48], [13.494, 2.341, 1.411], [5.713, 13.281, 13.772], [10.704, 4.348, 12.7], [0.269, 9.679, 13.097], [6.4, 8.549, 0.495], [3.908, 4.191, 7.422], [1.698, 13.874, 0.465], [9.499, 7.93, 2.256], [10.645, 9.967, 13.407], [13.739, 1.973, 12.47], [10.157, 8.894, 7.214], [12.74, 6.61, 8.132], [5.319, 5.075, 14.096], [9.343, 2.238, 7.081], [1.521, 0.22, 7.576], [10.384, 4.21, 6.367], [12.067, 8.496, 10.567], [9.293, 13.526, 12.351], [7.276, 6.327, 8.126], [12.373, 13.816, 8.481], [10.451, 1.56, 3.422], [4.52, 3.447, 3.26], [11.236, 12.821, 5.093], [12.035, 3.087, 9.681], [2.834, 12.923, 4.175], [8.064, 6.706, 11.881], [2.358, 3.34, 0.439], [2.56, 7.063, 12.844], [3.846, 10.45, 12.427], [6.075, 1.405, 5.939], [13.904, 11.183, 6.245], [8.634, 12.397, 7.769], [8.148, 10.549, 4.916], [7.203, 10.45, 12.06], [3.624, 13.489, 7.632], [4.953, 10.41, 3.19], [0.789, 12.948, 11.351], [9.143, 12.467, 1.602], [12.769, 13.175, 0.044], [6.334, 13.703, 3.239], [0.31, 5.366, 2.984], [9.078, 4.635, 1.921]]}}, "structure_relaxed_by_dft": {"cubic_cell_side_angstrom": 14.215, "positions_angstrom": {"As": [[12.857, 13.798, 11.962], [6.727, 2.676, 3.935], [10.161, 2.643, 1.274], [5.03, 0.574, 8.934], [6.934, 3.214, 7.227], [6.061, 8.089, 12.573], [5.173, 12.308, 4.644], [11.174, 6.592, 13.79], [8.085, 10.13, 7.318], [10.971, 6.079, 2.063], [4.401, 6.472, 8.06], [11.815, 11.752, 6.958], [3.106, 6.758, 4.434], [11.203, 9.233, 3.756], [5.859, 6.257, 1.768], [8.194, 4.487, 13.069], [4.488, 13.916, 1.498], [10.82, 10.484, 11.236], [4.584, 2.923, 0.758], [3.779, 11.519, 10.047], [1.478, 1.578, 1.794], [0.642, 7.689, 0.1], [12.859, 1.915, 3.606], [1.898, 9.197, 11.576], [14.131, 2.245, 10.071], [12.854, 4.303, 4.483], [8.824, 12.914, 5.377], [3.231, 9.342, 7.069], [10.608, 7.34, 9.176], [3.255, 11.797, 2.018]], "Ge": [[13.993, 7.484, 3.715], [12.197, 4.264, 7.801], [10.548, 12.26, 14.012], [3.194, 3.741, 9.6], [0.285, 12.902, 8.946], [6.845, 5.303, 10.178], [7.932, 13.852, 0.02]], "Se": [[7.904, 1.976, 0.598], [14.07, 3.633, 6.474], [12.982, 8.908, 2.085], [0.529, 10.651, 8.134], [12.228, 7.62, 5.27], [3.761, 7.337, 2.206], [8.608, 9.798, 10.29], [2.065, 7.446, 7.947], [1.019, 4.403, 10.31], [4.446, 5.494, 10.73], [7.688, 3.248, 10.983], [4.885, 9.687, 8.866], [13.455, 5.981, 13.317], [4.893, 7.853, 5.865], [5.734, 12.916, 10.25], [6.932, 4.677, 5.334], [3.474, 1.553, 10.477], [1.724, 8.724, 4.272], [13.404, 2.295, 1.311], [5.718, 13.353, 13.655], [10.614, 4.523, 12.706], [0.224, 9.802, 13.193], [6.801, 8.223, 0.609], [3.792, 4.165, 7.347], [1.728, 13.882, 0.469], [9.524, 7.905, 2.674], [10.468, 9.928, 13.512], [13.681, 1.804, 12.414], [10.145, 8.848, 7.219], [12.735, 6.49, 8.424], [5.235, 5.103, 13.968], [9.237, 2.305, 7.04], [1.486, 0.211, 7.534], [10.247, 4.349, 6.461], [12.093, 8.541, 10.64], [9.34, 13.509, 12.346], [7.294, 6.255, 8.162], [12.324, 13.667, 8.469], [10.452, 1.644, 3.444], [4.586, 3.509, 3.095], [11.227, 12.949, 4.976], [11.86, 2.947, 9.721], [2.885, 13.0, 4.084], [8.003, 6.733, 11.788], [2.286, 3.42, 0.383], [2.504, 7.216, 12.835], [3.734, 10.625, 12.312], [6.015, 1.415, 5.848], [13.979, 11.287, 5.994], [8.805, 12.439, 7.756], [8.172, 10.606, 4.91], [7.062, 10.267, 11.952], [3.58, 13.462, 7.413], [5.02, 10.467, 3.17], [0.772, 12.776, 11.266], [9.078, 12.57, 1.662], [12.797, 13.041, 0.027], [6.37, 13.786, 3.097], [0.452, 5.262, 3.155], [9.021, 4.678, 1.976]]}}, "run_times": ["melt and quench on a learned NEP in LAMMPS, and an anneal on PET-MAD-S 1.6, 6 runs (97 to 103 atoms): 962 to 1,204 s each on 4 vCPUs (AMD EPYC).", "r²SCAN+rVV10 relaxation in VASP, 6 runs (97 to 103 atoms): 338 to 2,059 s each on 16 vCPUs (AMD EPYC, Intel Xeon).", "r²SCAN response to a field in VASP, 3 runs (97 to 103 atoms): 1,924 to 2,221 s each on 16 vCPUs (AMD EPYC).", "r²SCAN+rVV10 force constants in VASP, 3 runs (97 to 103 atoms): 623 to 810 s each on 16 vCPUs (AMD EPYC).", "r²SCAN+rVV10 elastic constants in VASP, 6 runs (97 to 103 atoms): 847 to 1,156 s each on 16 vCPUs (AMD EPYC, Intel Xeon).", "HSE06 levels in VASP, 4 runs (97 to 103 atoms): 161 to 304 s each on 16 vCPUs (AMD EPYC, Intel Xeon).", "r²SCAN optical spectrum in VASP, 4 runs (97 to 103 atoms): 365 to 604 s each on 16 vCPUs (AMD EPYC, Intel Xeon).", "r²SCAN response to a field in VASP, with no result: 161 s on 16 vCPUs (AMD EPYC)."]}